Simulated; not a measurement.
{"formula": "YScMg", "space_group": "I4mm", "property": "electric field gradients and quadrupole couplings", "method": {"name": "r²SCAN", "program": "dft", "known_error": "In our tests on 74 crystals, none a known magnet or with a U, 83 quadrupole couplings lay typically 10% from the measured ones, but small ones can be far off, and in four salts with nearly degenerate d orbitals Fe's Mössbauer splittings were mostly 1.6 to 3 times too large."}, "notes": ["The gradients are for atoms at rest. Vzz is the tensor's principal value of largest size. A coupling is the size of eQVzz/h, for the isotope's tabulated quadrupole moment Q (Stone, IAEA, INDC(NDS)-0833, 2021).", "The gradients are those of the magnetic state, whose order, uneven filling of the orbitals or slight distortion can give a site a gradient or an asymmetry that the structure's symmetry forbids. Where it makes a site's atoms differ, the largest is given. An NQR line leaves out the hyperfine field of that order, which would split it.", "The remaining notes are on the crystal's structure and ground state.", "r²SCAN can give a metal moments that are too large, or that the real one lacks, and can choose the wrong order."], "caution": "Some of these results are doubtful; see the notes after them.", "structure": {"cell": {"a": 3.532, "c": 12.954}, "sites": [["Y", "2a", 0, 0, 0], ["Sc", "2a", 0, 0, 0.3232], ["Mg", "2a", 0, 0, 0.673]], "relaxed_in": "r²SCAN", "starting_structure": "a calculated one from the Alexandria database"}, "values": {"sites": {"Y": {"Vzz_1e21_V_per_m2": -1.58, "asymmetry": 0.0}, "Sc": {"Vzz_1e21_V_per_m2": 0.29, "asymmetry": 0.0, "Vzz_axis": "along c", "isotope": "45Sc", "quadrupole_coupling_size_MHz": 1.55, "highest_NQR_line_MHz": 0.333}, "Mg": {"Vzz_1e21_V_per_m2": -0.28, "asymmetry": 0.0, "isotope": "25Mg", "quadrupole_coupling_size_MHz": 1.33, "highest_NQR_line_MHz": 0.399}}}, "ground_state": {"method": "r²SCAN", "program": "dft", "energy_above_hull_meV_per_atom": 47, "magnetic_order": "ferromagnetic"}, "notes_on_the_results": {"notes": ["At Y and Mg, a coarser mesh of k-points may change the gradient by up to a quarter, or by 0.04 × 10²¹ V/m² where it is small."]}, "run_times": {"this_property": ["r²SCAN single point with electric field gradients, 2 runs (3 atoms, spin-polarised): 35 s (6,561 k-points) and 71 s (13,824 k-points) on 16 vCPUs (AMD EPYC)."]}}